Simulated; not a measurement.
{"formula": "Y2Pd4Al5", "space_group": "Fmmm", "property": "orbital make-up of the electronic states", "method": {"name": "r²SCAN, with Löwdin's projections of the states", "program": "our DFT code", "known_error": "In our tests on 61 crystals, our DFT code and VASP agreed within 0.05 eV on a centre and 1 point on a share nine times in ten, but another choice of orbitals often changes a share by 10 to 60% of itself, and typically moves a centre by 0.1 eV, or by 0.3 for an early metal's d and 0.7 for a metal's p."}, "notes": ["Our DFT code projects the states on free atoms' orbitals, made orthogonal by Löwdin's method, and our own script averages over energy, so counts and shares are approximate.", "A shell's centre is the mean energy of the middle 80% of its filled states, over all its element's atoms, and its marks are the means around their 10% and 90% points. Its count includes its share of the bonds, so a formally empty shell has one too.", "Energies are from the Fermi level, and states are counted down to −12 eV, or −17 for Y 4d and Al 3p. A shell may have gaps between its marks, so its centre is a mean and needn't be a level. Weight in a distant band can pull a mark far out, and the centre too.", "Densities of states are of both spins, and are converged to about 5%, except beside narrow peaks and in dips. Those at the Fermi level are averaged over about 0.1 eV, so beside a steep edge they take in its tail.", "The rest of the states lies in shells that aren't named, such as most elements' outer s, or in no orbital, as between the atoms. Most metals' empty p shells aren't projected on, so their neighbours' counts and shares take in part of that weight.", "The d shell of Y is wide enough to take in part of the neighbours' states, so its weight in the filled states and at the Fermi level can be too high."], "values": {"filled_shells": {"Y 4d": {"electrons_per_atom": 2.0, "centre_eV": -2.21, "lower_mark_eV": -5.8, "upper_mark_eV": -0.3}, "Pd 4d": {"electrons_per_atom": 9.3, "centre_eV": -3.75, "lower_mark_eV": -5.1, "upper_mark_eV": -2.2}, "Al 3p": {"electrons_per_atom": 2.3, "centre_eV": -3.24, "lower_mark_eV": -7.0, "upper_mark_eV": -0.5}}, "states_at_the_fermi_level_per_eV_per_atom": 0.29, "mean_states_per_eV_per_atom_in_ranges_from_the_fermi_level": {"−1.5 to 0 eV": 0.46, "−0.3 to 0 eV": 0.3, "0 to 0.3 eV": 0.29, "0 to 1.5 eV": 0.34}, "shares_at_the_fermi_level_percent": {"Al 3p": 42, "Y 4d": 30, "Pd 4d": 18, "the rest": 11}, "states_at_the_fermi_level_per_eV_per_atom_of_its_element": {"Y 4d": 0.48, "Pd 4d": 0.15, "Al 3p": 0.27}}, "structure": {"cell": {"a": 5.384, "b": 9.204, "c": 16.192}, "sites": [["Y", "8i", 0, 0, 0.3743], ["Pd", "16m", 0, 0.1614, 0.1299], ["Al", "4a", 0, 0, 0], ["Al", "8e", 0.25, 0.25, 0], ["Al", "8f", 0.25, 0.25, 0.25]], "relaxed_in": "r²SCAN", "starting_structure": "a calculated one from the Alexandria database"}, "ground_state": {"method": "r²SCAN", "program": "our DFT code", "energy_above_hull_meV_per_atom": 48, "magnetic_order": "none"}, "notes_on_the_results": {"notes": ["Within 1.5 eV of the Fermi level the density of states, per eV and atom and averaged over about 0.1 eV, is highest (0.60) at −0.65 eV. Within 1.5 eV of the Fermi level it is lowest (0.28) at +0.80 eV."]}, "run_times": {"this_property": ["Our DFT code, r²SCAN single point with density of states (11 atoms, 8×8×8 k-mesh, 15×15×15 k-mesh for the density of states): 36 s on 16 vCPUs (AMD EPYC)."]}}